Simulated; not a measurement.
{"formula": "Fr2Sn(NH2)6", "space_group": "P-3", "property": "refractive index and optical absorption", "method": {"name": "r²SCAN by independent particles, moved to HSE06's gap, without excitons, local fields, phonons or spin–orbit coupling", "program": "dft", "known_error": "In our tests on 54 crystals with direct gaps over 1.2 eV, it missed the refractive index measured below the gap by 3% on average, while Abbe numbers were about a quarter too high, and absorption near the edge was often only half the measured."}, "notes": ["Local fields would lower the index and the absorption most for light polarised perpendicular to its layers. In our tests on four layered semiconductors, that index less the one within the layers was 0.2 to 0.6 too high, so a large birefringence may be half the real one, and a small one many times too small or of the wrong sign.", "The onsets share the error of HSE06's gap. In our tests on 150 semiconductors to which it gave 1 to 4 eV, HSE06 missed the measured gap by 0.3 eV on average, and was up to about 1 eV too narrow in ionic ones.", "The remaining notes are on the crystal's structure and ground state.", "Nearly all the compounds of Fr from which the hull is built are copies of like elements' compounds, so a missing competing phase is likelier than usual.", "The gap in r²SCAN is typically 20 to 30% too narrow, by our tests."], "caution": "Some of these results are doubtful; see the notes after them.", "structure": {"cell": {"a": 7.18, "c": 5.682}, "sites": [["Fr", "2d", "1/3", "2/3", 0.2331], ["Sn", "1a", 0, 0, 0], ["N", "6g", 0.0961, 0.2886, 0.7869], ["H", "6g", 0.1884, 0.9444, 0.616], ["H", "6g", 0.1208, 0.7405, 0.7856]], "relaxed_in": "r²SCAN", "starting_structure": "a guess, made by putting other elements into another crystal's structure, with its cell estimated from like compounds, by learned potentials and a fit to DFT's volumes"}, "values": {"refractive_index_at_long_wavelengths": 1.73, "electronic_permittivity": 2.98, "refractive_index_at_589_nm": 1.76, "refractive_index_at_589_nm_by_polarisation": {"across c": 1.77, "along c": 1.72}, "birefringence_at_long_wavelengths": 0.04, "birefringence_at_589_nm": 0.051, "abbe_number": 33, "onset_of_direct_absorption_at_1_per_μm_eV": 4.15, "onset_above_band_gap_eV": 0.47, "onset_of_direct_absorption_at_10_per_μm_eV": 5.5, "direct_absorption_at_589_nm_per_μm": 0, "efficiency_of_an_ideal_solar_cell_0.5_μm_thick_by_direct_absorption_percent": 0.0}, "ground_state": {"method": "r²SCAN", "program": "dft", "energy_above_hull_meV_per_atom": 0, "magnetic_order": "none"}, "notes_on_the_results": {"notes": ["Every transition is moved up by 0.77 eV, which makes the least direct gap 3.68 eV, as in HSE06. That is also its band gap.", "The transition across r²SCAN's least direct gap, at Γ, is forbidden or nearly so: its Kane energy 2|p|²/m is under 0.01 eV. The first transition at that point whose mean Kane energy is 1 eV or more lies 0.46 eV higher.", "Direct absorption that is under 1 per μm, but can still matter in a thick piece, begins at the least direct gap of 3.68 eV.", "Some polarisation reaches 1 per μm at 4.14 eV, and at 5.02 eV all of them do, a spread of 0.88 eV. By axis, it is first reached at 4.14 eV across c and 5.02 eV along c.", "Up to 11 eV, the mean ε₂, smoothed by 0.1 eV, has peaks of 1.9 at 6.2 eV, 2.3 at 8.6 eV, 2.2 at 9.7 eV and 2.4 at 10.7 eV.", "Spin–orbit coupling, which is left out, narrows the least direct gap by 0.08 eV, and may move the onsets by as much.", "The remaining notes are on the crystal's structure and ground state.", "The crystal's relaxation moved far from the starting structure."]}, "run_times": {"this_property": ["HSE06 single point with band energies (21 atoms, 4×4×4 k-mesh, bands at 1 k-point): 34 s on 16 vCPUs (Intel Xeon).", "r²SCAN single point with independent-particle optics, 2 runs (21 atoms, 80 k-points): 29 s (1 k-point for the optics, 32 empty bands) and 21 min (58 empty bands, k·p interpolation between the k-points) on 4 vCPUs (Intel Xeon).", "Together these used 96 vCPU-minutes."]}}